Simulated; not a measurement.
{"formula": "PbGa2S4", "space_group": "Fddd", "property": "Bader charges", "method": {"name": "r²SCAN, with Bader's analysis of the density", "program": "our DFT code", "known_error": "In our tests on over 100 crystals, our DFT code's and VASP's mean charges of an element differed by 0.01 e in the median, and by about 0.3 e at most, in perchlorates, where our DFT code's match a calculation with all the electrons."}, "notes": ["A Bader charge is not an oxidation state: in a salt it's usually smaller, and in an alloy it also counts how the atoms share the space.", "Our own script averages the atoms' charges, and gives any maximum of the density on a bond between two like atoms of a non-metal or metalloid to those atoms.", "The values leave out spin–orbit coupling.", "The remaining notes are on the crystal's structure and ground state.", "The gap in r²SCAN is typically 20 to 30% too narrow, by our tests.", "With spin–orbit coupling a gap in r²SCAN is usually too narrow, so it needn't be nearer the real one than the gap without."], "caution": "The crystal's structure or ground state is in some doubt; see the notes after the results.", "structure": {"origin_choice": 2, "cell": {"a": 12.223, "b": 20.526, "c": 20.923}, "sites": [["Pb", "8a", 0.125, 0.125, 0.125], ["Pb", "8b", 0.125, 0.125, 0.625], ["Pb", "16g", 0.125, 0.125, 0.3728], ["Ga", "32h", 0.0858, 0.3039, 0.2499], ["Ga", "32h", 0.1236, 0.2626, 0.7504], ["S", "32h", 0.0008, -0.0001, 0.9176], ["S", "32h", 0.001, 0.2503, 0.6679], ["S", "32h", 0.005, 0.3449, 0.4992], ["S", "32h", 0.0152, 0.0778, 0.7509]], "relaxed_in": "r²SCAN", "starting_structure": "a calculated one from the Materials Project"}, "values": {"mean_charges_e": {"Pb": 1.2, "Ga": 1.32, "S": -0.96}, "mean_basin_volumes_Å3": {"Pb": 24.7, "Ga": 12.4, "S": 28.3}}, "ground_state": {"method": "r²SCAN", "program": "our DFT code", "energy_above_hull_meV_per_atom": 0, "magnetic_order": "none"}, "notes_on_the_results": {"notes": ["The remaining notes are on the crystal's structure and ground state.", "Learned potentials relaxed some other structures of this formula and put them higher, and DFT didn't calculate them, so one may still be lower.", "The ground state's band edges weren't searched for again with spin–orbit coupling, so its gap with that may be too wide."]}, "run_times": {"this_property": ["Our DFT code, r²SCAN single point with Bader charges (56 atoms, 32 k-points): 63 s on 16 vCPUs (AMD EPYC)."]}}